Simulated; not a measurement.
{"formula": "CaScAgSn", "space_group": "F-43m", "property": "plasma frequency and Fermi velocity", "method": {"name": "r²SCAN", "program": "The DFT code and BoltzTraP2 26.3.1", "known_error": "In our tests on 28 metals, its plasma frequencies missed the measured ones by 13% in the median and were mostly too high, most of all in the magnets Fe and FeSn, at 1.7 and 2.6 times the measured."}, "notes": ["BoltzTraP2 interpolated the bands from 195 irreducible k-points. The sums over the Fermi surface are at 300 K, without spin–orbit coupling. The plasma frequency is Drude's, unscreened. All electrons are taken to have one mean free path λ, which isn't calculated. Correlations that make electrons heavier are left out."], "structure": {"cell": {"a": 7.218}, "sites": [["Ca", "4a", 0, 0, 0], ["Sc", "4b", 0.5, 0.5, 0.5], ["Ag", "4c", 0.25, 0.25, 0.25], ["Sn", "4d", 0.75, 0.75, 0.75]], "relaxed_in": "r²SCAN", "starting_structure": "a calculated one from the Alexandria database"}, "values": {"plasma_frequency_eV": 3.49, "rms_fermi_velocity_1e5_m_per_s": 4.5, "resistivity_times_mean_free_path_1e-16_ohm_m2": 20.0}, "ground_state": {"method": "r²SCAN", "program": "dft", "energy_above_hull_meV_per_atom": 104, "magnetic_order": "none"}, "notes_on_the_results": {"notes": ["On their own k-mesh, these sums have 0.54 states per eV and atom at the Fermi level."]}, "run_times": {"this_property": ["r²SCAN single point with band energies, 5 runs (4 atoms, 8×8×8 k-mesh): from 8 s (bands at 35 k-points) to 20 s (bands at 320 k-points) on 4 vCPUs (Intel Xeon), summing to 65 s.", "BoltzTraP2, band interpolation and Boltzmann transport, 3 runs (4 atoms, 3 bands): from 7 s (35 irreducible k-points) to 7 s (195 irreducible k-points) on 4 vCPUs (Intel Xeon), summing to 21 s.", "Together these used 5.7 vCPU-minutes."]}}